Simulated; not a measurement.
{"formula": "AgVBr4", "space_group": "C2/c", "property": "relaxed structure and formation energy", "method": {"name": "r²SCAN+U+rVV10 (U = 1 eV on V)", "program": "dft", "known_error": "On oxides and halides with a U in our tests, it missed measured formation enthalpies by 0.03 eV per atom and volumes by 2% on average. Its competing phases and elements may have used any of our builds. Put on one zero, their energies agreed within 0.13 meV per atom in nine of ten, but about one magnetic run in fifty ended in another state."}, "notes": ["A learned potential took the relaxation's first steps, and DFT finished it. No distortion of lower symmetry was looked for, except any that an order of spins or orbitals brings, so the crystal may be unstable against one.", "The hull is built from a list of measured and predicted phases of these elements, in the same method. Most of those were relaxed by a learned potential and then loosely by DFT, which in a few left the potential's cell as it was.", "The energies of the metals with a U, and of O₂, F₂ and Cl₂, each have a shift that is fitted to measured formation enthalpies.", "A label such as Br1 counts that element's sites, in the structure's order.", "The formation energy is relative to fcc Ag, V's fitted energy and solid Br₂.", "Our list of phases has no other structure of this formula, so none was compared.", "In our tests on five chlorides and bromides, the gap in r²SCAN with a U was up to 1.5 eV too narrow.", "r²SCAN+U+rVV10 can choose the wrong magnetic order, or give one to a crystal that really has none."], "caution": "Some of these results are doubtful; see the notes after them.", "structure": {"cell": {"a": 7.565, "b": 15.877, "c": 6.462, "beta": 124.75}, "sites": [["Ag", "4e", 0, 0.1974, 0.25], ["V", "4e", 0, 0.9385, 0.25], ["Br", "8f", 0.2379, 0.1739, 0.7572], ["Br", "8f", 0.2362, 0.0517, 0.2365]], "relaxed_in": "r²SCAN+U+rVV10 (U = 1 eV on V)", "before_relaxation": {"source": "a calculated one from the Alexandria database", "space_group": "C2/c", "cell": {"a": 8.155, "b": 15.798, "c": 6.479, "beta": 116.15}, "sites": [["Ag", "4e", 0, 0.2181, 0.25], ["V", "4e", 0, 0.9397, 0.25], ["Br", "8f", 0.1924, 0.1787, 0.6974], ["Br", "8f", 0.2016, 0.0503, 0.1845]]}}, "values": {"formation_energy_eV_per_atom": -0.803, "energy_above_hull_meV_per_atom": 40, "band_gap_eV": 0.86, "gap_is_direct": false, "least_direct_gap_eV": 0.94, "density_g_per_cm3": 4.98, "volume_Å3_per_atom": 26.57, "magnetic_order": "ferromagnetic", "kind_of_order_is_decided_in_this_method": true, "net_moment_μB_per_formula_unit": 2.0, "dimensions_of_bonding": 3, "is_polar": false, "nearest_neighbours_Å": {"V–Br": 2.52, "Ag–Br": 2.72}, "neighbours": {"Ag": "6 Br (2 at 2.72, 2 at 2.87 and 2 at 2.95 Å) [AgBr₆ octahedron, angles 77 to 97°]", "V": "6 Br (2 at 2.52, 2 at 2.57 and 2 at 2.59 Å) [VBr₆ octahedron, angles 86 to 93°]", "Br1": "1 V at 2.52 Å and 2 Ag at 2.72 and 2.87 Å", "Br2": "2 V at 2.57 and 2.59 Å (94° apart) and 1 Ag at 2.95 Å"}, "shortest_distances_of_other_pairs_Å": {"Ag–Ag": 3.69, "V–V": 3.78, "Ag–V": 3.89}, "lowest_mixture_of_other_formulas": [{"formula": "VBr3", "space_group": "P-1", "share_of_atoms": 0.667, "formation_energy_eV_per_atom": -1.048, "structure_is_by_analogy": true}, {"formula": "AgBr", "space_group": "Fm-3m", "share_of_atoms": 0.333, "formation_energy_eV_per_atom": -0.436, "structure_is_from": "the Materials Project"}], "energy_above_that_mixture_meV_per_atom": 40}, "notes_on_the_results": {"notes": ["Through its 6 Br, Ag shares edges with 2 Ag and 3 V, and corners with 2 V. Through its 6 Br, V shares edges with 3 Ag and 2 V, and corners with 2 Ag.", "Occupations of the d shells' natural orbitals, out of 1 for each spin, with U = 1 eV on V: V, majority 0.99 × 2, 0.39, 0.26, 0.18 and minority 0.24, 0.22, 0.09, 0.05 × 2.", "The electrons with a U may settle in several states, and this is the lowest that a search found in this cell.", "The band gap is indirect, from a point near k = (0.04, 1, 0.35) to Γ. Both edges of the gap belong to the majority spin. The least direct gap within one spin lies at a point near k = (0, 1, 0.38). Here k is in the reciprocal axes of the conventional cell."]}, "run_times": {"relaxation_and_ground_state": ["The learned potential PET-OMat, first guess at the structure, which DFT may not use (12 atoms): 11 s on 4 vCPUs (AMD EPYC).", "r²SCAN+U+rVV10 single point, 5 runs (12 atoms): from 23 s (16 k-points, spin-polarised, light settings) to 36 s (24 k-points, spin-polarised) on 4 vCPUs (Intel Xeon), summing to 2.4 min.", "r²SCAN+U+rVV10 single point, 22 runs (spin-polarised): from 7 s (12 atoms, 60 k-points, light settings) to 66 s (24 atoms, 48 k-points, light settings) on 16 vCPUs (Intel Xeon), summing to 12 min.", "r²SCAN+U+rVV10 search for the lowest filling of the orbitals, 2 runs (12 atoms, spin-polarised, light settings): 58 s (12 k-points) and 2.0 min (6 k-points) on 4 vCPUs (Intel Xeon).", "r²SCAN+U+rVV10 relaxation, 2 runs (12 atoms, spin-polarised): 21 s (24 k-points, 8 steps) and 22 s (63 k-points, 2 steps) on 16 vCPUs (Intel Xeon).", "r²SCAN+U+rVV10 single point with band energies, 2 runs (12 atoms, 128 k-points, spin-polarised): 22 s (bands at 17 k-points) and 52 s (bands at 126 k-points) on 16 vCPUs (Intel Xeon).", "Together these used 4.0 vCPU-hours."]}}